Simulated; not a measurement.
{"material": "rutile TiO₂, as a (100) film clamped to the lattice of SnO₂", "wanted": "its permittivity, soft modes and gap, as a capacitor's dielectric", "series": ["rutile TiO₂, as a (hkl) film clamped to the lattice of SnO₂: the film's plane changes", "rutile TiO₂, as a (100) film clamped to the lattice of an electrode: the electrode changes", "rutile TiO₂, as a (100) film strained towards the lattice of SnO₂: the share of the misfit changes"], "method": "Plane-wave PAW DFT in VASP 6.6.1 (a patched build, r10), at 0 K and without spin, in a neutral periodic cell, Ti₈O₁₆. It has a cutoff of 600 eV, mostly the GW potentials, a correction for Pulay stress, and 16 k-points, moved a quarter of a step off Γ. The learned potential PET-MAD searched for distortions from 33 shaken starts, and PBEsol relaxed its lowest minimum. As that was polar, PBEsol also relaxed three starts with rutile's vibration at (½, ½, ¼) in place of the polar shift, of which none ended clearly lower. Each functional relaxed the atoms and the lattice itself, and went on downhill wherever a vibration at Γ was unstable, alone or with a strain, whose stiffness was taken from the learned potential. So only distortions with this cell's period were tried. The film is a bulk cell with no surfaces, which can stretch and shear out of its plane. Its strain is counted from the stress-free cell's lattice in the same functional, made tetragonal at its own volume, and is positive in tension. The electrode gives only its lattice, which is relaxed in that functional without spin. The misfit is between the two crystals' lattices, each averaged to its ideal phase's symmetry. Force constants are by central differences: along all 69 directions in PBEsol, and along the soft and polar ones (14 in r²SCAN+rVV10 and 14 in the LDA) in the others, with PBEsol's between the rest. Optical permittivities and Born charges are by perturbation theory, which VASP doesn't have for meta-GGAs. So each permittivity that is labelled r²SCAN+rVV10 has that functional's structure and forces, but PBEsol's optical part and Born charges on that structure. For fields of 1 MV/cm, the atoms are relaxed at fixed strain under the field's forces on their zero-field Born charges, with the symmetry that the field leaves. Gaps are on a finer mesh through Γ. A hybrid's is for the r²SCAN+rVV10 structure, as PBEsol's gap there plus the hybrid's change from it on a coarse mesh. The dielectric-dependent hybrid is PBE0 with its share of exact exchange set to 1 over PBEsol's mean optical permittivity there. G₀W₀'s gap is likewise PBEsol's plus its change, from PBEsol's orbitals in the primitive cell, with full-frequency screening and the basis extrapolated from cutoffs of 250 and 400 eV.", "definitions": "Permittivities are relative and at fixed strain, for one domain with classical ions at 0 K, and have no part from moving walls, hopping defects or carriers. a, b and c are the conventional axes of the ideal rutile structure, as this cell deforms them. Where it shears them, values along a, b and c are along the three perpendicular directions that lie nearest to them. A mean is a third of the trace. A numerical range is for every force constant being 0.1 eV/Å² stiffer or softer, and a permittivity is given as over a value where a direction that carries a dipole is too flat to resolve. The permittivity between two fields is the change in electric displacement over the change in field, each applied to the relaxed cell. An axis's soft mode is the lowest transverse vibration that gives at least a tenth of the ions' permittivity along it, or else the one that gives most. Where several give about a tenth, a slight change in the forces can change which that is. Even with no strain, a film's plane can split equal vibrations, and so their share. A negative frequency is an imaginary one. A polar distortion is one that allows a polarisation which the ions on their ideal sites wouldn't, and may be only a dopant's off-centring. Shifts are from the nearest ideal sites, less the anions' mean shift. Their polarisation has no part from the electrons, and includes that of the atoms that move around a dopant or vacancy, which isn't ferroelectricity. Space groups hold within 0.012 Å, and coordinations are Hoppe's effective ones. A cell's framework is the bonds of the cations on Ti's sites, up to 1.3 times each one's mean length. The cell counts as its phase while it keeps most of the ideal framework's bonds, gains few others, and keeps roughly its shape, so it may be tilted, distorted, or rebuilt around a dopant.", "known_errors": ["Against measurements, where the first method is judged by marks that were set beforehand. In these checks alone, a cell with any polar distortion counts as having a 1/ε of 0, since none of the measured crystals is ferroelectric.", "1/ε of rutile, anatase, SnO₂ and GeO₂ at room temperature, in r²SCAN+rVV10, PBEsol and the LDA: 7 values are off by a mean 27%, 31% and 21%, or with signs −23%, −31% and −19% (mark 20%). That misses.", "1/ε of rutile, titanates and BaZrO₃ under 50 K, in r²SCAN+rVV10, PBEsol and the LDA: 6 values are off by a mean 32%, 49% and 31%, or with signs −27%, −49% and −2.7% (mark 20%). That misses.", "1/ε between undoped oxides or their axes, in r²SCAN+rVV10, PBEsol and the LDA: 20 changes are off by 23%, 24% and 26% of their mean size (mark 50%); the sign is right in 20, 20 and 20 of 20 (mark 80%). That passes. Scored again afterwards, with each polar cell's own permittivity: 20 changes are off by 24%, 26% and 26% of their mean size; the sign is right in 20, 19 and 20 of 20.", "Anatase's soft mode under strain, with no measurement on strained rutile, in r²SCAN+rVV10, PBEsol and the LDA: 3 changes are off by 113%, 121% and 62% of their mean size (mark 50%); the sign is right in 3, 3 and 3 of 3 (mark 100%). That misses.", "SrTiO₃'s permittivity between ±1 MV/cm at room temperature, from a fit that is probably extrapolated, and which of two directions in rutile a field lowers more, in r²SCAN+rVV10, PBEsol and the LDA: 1 value is off by 39%, 54% and 17%, or with signs 39%, 54% and 17% (mark 30%); the sign is right in 1, 1 and 1 of 1 (mark 100%). That misses.", "Undoped oxides' soft modes at room temperature, in r²SCAN+rVV10, PBEsol and the LDA: 11 values are off by a mean 17%, 27% and 15%, or with signs −14%, −27% and −9% (mark 15%). That misses.", "Lattice constants from rutile to RuO₂, IrO₂ and SnO₂, in r²SCAN+rVV10, PBEsol and the LDA: 6 changes are off by 10%, 17% and 16% of their mean size (mark 20%); the sign is right in 6, 6 and 6 of 6 (mark 100%). That passes.", "Undoped oxides' lattice constants at room temperature, in r²SCAN+rVV10, PBEsol and the LDA: 12 values are off by a mean 0.2%, 0.3% and 1.2%, or with signs −0.2%, −0.3% and −1.2% (mark 0.5%). That passes.", "Undoped oxides' optical permittivity, which for the first method is PBEsol's on its structure, in r²SCAN+rVV10, PBEsol and the LDA: 7 values are off by a mean 15%, 16% and 15%, or with signs 15%, 16% and 15% (mark 10%). That misses.", "Undoped oxides' gaps, mostly optical ones, in HSE06, the dielectric-dependent hybrid, r²SCAN+rVV10, PBEsol and the LDA: 18 values are off by a mean 8%, 6%, 29%, 42% and 40%, or with signs −2.6%, 3.0%, −29%, −42% and −40% (mark 10%); 11 changes are off by 38%, 20%, 38%, 48% and 43% of their mean size (mark 50%); the sign is right in 10, 11, 10, 9 and 10 of 11 (mark 80%). That passes.", "Undoped rutile TiO₂ is much too soft here. Its permittivity in r²SCAN+rVV10 is about 270 along a and 440 along c, against a measured 90 and 167 at room temperature, and 115 and 251 at 4 K (Samara and Peercy). So it probably turns polar too readily with strain or dopants. In PBEsol even the stress-free crystal distorts, by its vibration at (½, ½, ¼), which the real one doesn't.", "A ferroelectric cell's permittivity is that of one frozen domain. So a dopant or strain that makes it more polar can lower it here, and yet raise it at room temperature, by bringing the Curie point nearer. No such permittivity has a check against measurements.", "A finer k-mesh moved a soft mode's force constant by up to 0.1 eV/Å² in rutile, anatase and SrTiO₃, which is about 3% of a permittivity of 100, and 30% of one of 1,000. Equivalent axes can differ by as much. Four cases were repeated whole on finer meshes, which moved their gaps by under 1%.", "In the first 63 repeats in Quantum ESPRESSO, with other potentials, PBEsol's 1/ε differed by a median 3%. Soft crystals differed more: KTaO₃'s permittivity was about 330 here and 2,500 there, and BaO's 109 and 75.", "The learned potential slightly favours polar forms. Of the first 135 cells that were searched again from another seed, two ended lower, by 1 and 4 meV per formula unit. "], "doubts": ["Some of these results are doubtful; see the notes after them."], "static_permittivity_normal_to_the_film": {"r²SCAN+rVV10": 52.1, "PBEsol": 44.3, "LDA": 47.1}, "static_permittivity_along_a_b_c": {"r²SCAN+rVV10": [52.1, 75.9, 30.7], "PBEsol": [44.3, 63.3, 25.3], "LDA": [47.1, 67.4, 28.7]}, "mean_static_permittivity": {"r²SCAN+rVV10": 52.9, "PBEsol": 44.3, "LDA": 47.7}, "optical_permittivity_along_a_b_c": {"PBEsol on the r²SCAN+rVV10 structure": [6.72, 7.47, 6.96], "PBEsol": [6.55, 7.35, 6.67], "LDA": [6.71, 7.55, 6.91]}, "normal to the film": {"static_permittivity's_numerical_range": {"r²SCAN+rVV10": [51.0, 53.2], "PBEsol": [43.3, 45.3], "LDA": [46.0, 48.3]}, "permittivity_between_fields_of_±1_MV_per_cm": {"r²SCAN+rVV10": 52.0, "PBEsol": 44.1, "LDA": 47.1}, "polarisation_gained_in_each_field_uC_per_cm2": {"r²SCAN+rVV10": [4.51, 4.51], "PBEsol": [3.82, 3.82], "LDA": [4.08, 4.08]}, "energy_stored_in_each_field_J_per_cm3": {"r²SCAN+rVV10": [2.25, 2.25], "PBEsol": [1.91, 1.91], "LDA": [2.03, 2.03]}}, "soft_mode_along_a_b_c_per_cm": {"r²SCAN+rVV10": [176, 179, 281], "PBEsol": [153, 175, 285], "LDA": [158, 175, 284]}, "its_share_of_the_ions'_permittivity": {"r²SCAN+rVV10": [0.56, 0.76, 0.84], "PBEsol": [0.41, 0.6, 0.76], "LDA": [0.49, 0.66, 0.82]}, "the_cell's_lowest_and_highest_optical_vibration_per_cm": {"PBEsol": [52, 838]}, "gap_eV": {"r²SCAN+rVV10": 2.54, "PBEsol": 2.21, "LDA": 2.18, "HSE06": 3.71, "dielectric-dependent hybrid": 3.45, "G₀W₀": 3.94}, "dielectric-dependent_hybrid's_share_of_exact_exchange": 0.142, "space_group": {"r²SCAN+rVV10": "Pnn2, with a polar distortion", "PBEsol": "Pnn2, with a polar distortion", "LDA": "Pnn2, with a polar distortion"}, "a_b_c_A": {"r²SCAN+rVV10": [4.352, 4.747, 3.201], "PBEsol": [4.349, 4.769, 3.211], "LDA": [4.293, 4.724, 3.192]}, "angles_deg": {"r²SCAN+rVV10": [90.0, 90.0, 90.0], "PBEsol": [90.0, 90.0, 90.0], "LDA": [90.0, 90.0, 90.0]}, "volume_per_formula_unit_A3": {"r²SCAN+rVV10": 33.06, "PBEsol": 33.3, "LDA": 32.37}, "mean_polar_shift_of_Ti_along_a_b_c_A": {"r²SCAN+rVV10": [0.0, 0.0, 0.277], "PBEsol": [0.0, 0.0, 0.313], "LDA": [0.0, 0.0, 0.286]}, "polarisation_of_the_ions'_shifts_by_formal_charges_uC_per_cm2": {"r²SCAN+rVV10": 53.7, "PBEsol": 60.3, "LDA": 56.6}, "as_a_film": {"normal_along_a_b_c": [1.0, 0.0, 0.0], "electrode's_a_c_A": {"r²SCAN+rVV10": [4.747, 3.201], "PBEsol": [4.769, 3.211], "LDA": [4.724, 3.192]}, "strain_of_a_c_that_sets_the_plane_percent": {"r²SCAN+rVV10": [3.56, 8.48], "PBEsol": [3.83, 9.26], "LDA": [3.8, 9.34]}, "mean_stress_in_the_plane_GPa": {"r²SCAN+rVV10": 14.4, "PBEsol": 13.5, "LDA": 15.2}, "energy_over_the_stress-free_cell_meV_per_formula_unit": {"r²SCAN+rVV10": 235.5, "PBEsol": 237.1, "LDA": 272.0}}, "what_explains_them_in_r²SCAN+rVV10": {"by_element": {"Ti": {"mean_bond_A": 1.92, "shortest_bond_A": 1.842, "coordination": 4.6, "largest_shift_A": 0.28, "mean_PBEsol_born_charge_along_a_b_c_e": [5.61, 6.41, 5.74]}, "O": {"largest_shift_A": 0.06, "mean_PBEsol_born_charge_along_a_b_c_e": [-2.81, -3.2, -2.87]}}, "framework's_bonds": {"ideal": 48, "lost": 0, "new": 0}, "valence_edge": {"over_the_mean_potential_at_the_oxygen_cores_eV": 122.64, "elements'_shares": {"O": 0.99}}, "conduction_edge": {"over_the_mean_potential_at_the_oxygen_cores_eV": 125.18, "elements'_shares": {"Ti": 0.93, "O": 0.07}}}, "changes": {"from": "rutile TiO₂, as a (100) film at 0% biaxial strain", "1000 over the static permittivity normal to the film": {"r²SCAN+rVV10": 15.5, "PBEsol": 19.2, "LDA": 16.1, "methods_agree_on_the_sign": "yes"}, "1000 over the mean static permittivity": {"r²SCAN+rVV10": 15.8, "PBEsol": 20.6, "LDA": 16.9, "methods_agree_on_the_sign": "yes"}, "the permittivity between fields of ±1 MV/cm normal to the film": {"r²SCAN+rVV10": -159.0, "PBEsol": -219.9, "LDA": -128.9, "methods_agree_on_the_sign": "yes"}, "the gap, in eV": {"r²SCAN+rVV10": 0.33, "PBEsol": 0.34, "LDA": 0.34, "HSE06": 0.31, "dielectric-dependent hybrid": 0.45, "methods_agree_on_the_sign": "yes"}}, "r²SCAN+rVV10_structure": {"cell_A": [[4.352, 4.747, 0.0], [4.352, -4.747, 0.0], [-4.352, 0.0, -6.402]], "fractional_positions": {"Ti": "0.3606 0.8606 0.7211; 0.1106 0.6106 0.2211; 0.8606 0.3606 0.7211; 0.2356 0.2356 0.4711; 0.6106 0.1106 0.2211; 0.9856 0.9856 0.9711; 0.7356 0.7356 0.4711; 0.4856 0.4856 0.9711", "O": "0.3738 0.1827 0.7644; 0.3906 0.5818 0.7644; 0.0577 0.7488 0.5144; 0.4568 0.7656 0.5144; 0.1406 0.3318 0.2644; 0.1238 0.9327 0.2644; 0.2068 0.5156 0.0144; 0.8906 0.0818 0.7644; 0.8738 0.6827 0.7644; 0.5577 0.2488 0.5144; 0.9568 0.2656 0.5144; 0.6238 0.4327 0.2644; 0.3077 0.9988 0.0144; 0.7068 0.0156 0.0144; 0.6406 0.8318 0.2644; 0.8077 0.4988 0.0144"}}, "notes_on_the_results": {"doubts": ["In r²SCAN+rVV10, PBEsol and the LDA the cell is polar, so its permittivity may be a frozen ferroelectric's, and far from that at room temperature."]}, "run_times": ["a search with the learned potential PET-MAD, 3 runs (12 to 24 atoms): 35 to 63 s each on 16 vCPUs (AMD EPYC, Intel Xeon).", "PBEsol relaxation in VASP, 16 runs (12 to 24 atoms): 127 to 1,250 s each on 16 vCPUs (AMD EPYC, Intel Xeon).", "PBEsol forces on displaced atoms in VASP, 10 runs (24 atoms): 512 to 931 s each on 16 vCPUs (AMD EPYC, Intel Xeon).", "r²SCAN+rVV10 relaxation in VASP, 3 runs (12 to 24 atoms): 706 to 1,492 s each on 16 vCPUs (AMD EPYC).", "PBEsol permittivity and Born charges by perturbation theory in VASP, 3 runs (24 atoms): 1,226 to 1,355 s each on 16 vCPUs (AMD EPYC).", "r²SCAN+rVV10 forces on displaced atoms in VASP, 5 runs (24 atoms): 654 to 932 s each on 16 vCPUs (AMD EPYC, Intel Xeon).", "r²SCAN+rVV10 relaxation under constant forces in VASP (24 atoms): 1,402 s on 16 vCPUs (AMD EPYC).", "r²SCAN+rVV10 levels on a fine mesh in VASP (24 atoms): 564 s on 16 vCPUs (AMD EPYC).", "PBEsol relaxation under constant forces in VASP (24 atoms): 347 s on 16 vCPUs (AMD EPYC).", "PBEsol levels on a fine mesh in VASP, 3 runs (24 atoms): 268 to 325 s each on 16 vCPUs (AMD EPYC).", "LDA relaxation in VASP, 3 runs (12 to 24 atoms): 151 to 877 s each on 16 vCPUs (AMD EPYC, Intel Xeon).", "LDA forces on displaced atoms in VASP, 2 runs (24 atoms): 286 to 798 s each on 16 vCPUs (AMD EPYC, Intel Xeon).", "LDA permittivity and Born charges by perturbation theory in VASP (24 atoms): 951 s on 16 vCPUs (Intel Xeon).", "LDA relaxation under constant forces in VASP (24 atoms): 276 s on 16 vCPUs (AMD EPYC).", "LDA levels on a fine mesh in VASP (24 atoms): 323 s on 16 vCPUs (AMD EPYC).", "HSE06 single point in VASP, 2 runs (24 atoms): 667 to 675 s each on 32 vCPUs (AMD EPYC).", "dielectric-dependent hybrid single point in VASP (24 atoms): 681 s on 32 vCPUs (AMD EPYC).", "PBEsol levels corrected by G₀W₀ in VASP (6 atoms): 1,382 s on 32 vCPUs (AMD EPYC)."]}